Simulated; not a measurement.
{"formula": "KTlCaCl4", "space_group": "I4mm", "property": "refractive index and optical absorption", "method": {"name": "r²SCAN with spin–orbit coupling, by independent particles, with the shift that would give HSE06's gap without the coupling, and without excitons, local fields or phonons", "program": "dft", "known_error": "In our tests it missed 15 measured gaps of compounds of Tl, Pb or Bi by 0.4 eV on average, mostly too low, and eight refractive indices were 4% too high."}, "notes": ["Each transition is smeared by 0.1 eV, which limits how well an onset is placed.", "In our tests on five halides of Tl or Pb, HSE06's gap with the coupling was 0.4 to 1.0 eV narrower than the measured one.", "The remaining notes are on the crystal's structure and ground state.", "Without spin–orbit coupling, the gap in r²SCAN+rVV10 of a halide of Tl or Pb is typically about 10% too narrow.", "With spin–orbit coupling a gap in r²SCAN+rVV10 is usually too narrow, so it needn't be nearer the real one than the gap without."], "structure": {"cell": {"a": 5.257, "c": 15.785}, "sites": [["K", "2a", 0, 0, 0], ["Tl", "2a", 0, 0, 0.2817], ["Ca", "2a", 0, 0, 0.6392], ["Cl", "2a", 0, 0, 0.4664], ["Cl", "2a", 0, 0, 0.8084], ["Cl", "4b", 0, 0.5, 0.1316]], "relaxed_in": "r²SCAN+rVV10", "starting_structure": "a calculated one from the Alexandria database"}, "values": {"refractive_index_at_long_wavelengths": 1.73, "electronic_permittivity": 2.98, "refractive_index_at_589_nm": 1.76, "refractive_index_at_589_nm_by_polarisation": {"across c": 1.75, "along c": 1.79}, "birefringence_at_long_wavelengths": 0.046, "birefringence_at_589_nm": 0.05, "abbe_number": 28, "onset_of_direct_absorption_at_1_per_μm_eV": 5.01, "onset_above_band_gap_eV": 0.01, "onset_of_direct_absorption_at_10_per_μm_eV": 5.11, "direct_absorption_at_589_nm_per_μm": 0, "efficiency_of_an_ideal_solar_cell_0.5_μm_thick_by_direct_absorption_percent": 0.0}, "ground_state": {"method": "r²SCAN+rVV10", "program": "dft", "energy_above_hull_meV_per_atom": 65, "magnetic_order": "none"}, "notes_on_the_results": {"notes": ["Every transition is moved up by 0.59 eV, which without the coupling would make the least direct gap 5.44 eV, as in HSE06. The coupling narrows r²SCAN's least direct gap by 0.43 eV, to 4.42 eV, which the shift makes 5.01 eV. It narrows r²SCAN's band gap by 0.43 eV, and the same change turns the 5.43 eV in HSE06 into 5.00 eV.", "All polarisations reach 1 per μm together, at 5.01 eV.", "Up to 12 eV, the mean ε₂, smoothed by 0.1 eV, has 5 peaks, of which the lowest in energy and the most prominent are 2.6 at 5.6 eV, 3.5 at 6.9 eV, 3.8 at 7.6 eV and 3.1 at 10.5 eV.", "Without the coupling, by the same functional and shift, absorption would reach 1 per μm at 5.44 eV, which is 0.01 eV above its band gap of 5.43 eV; the spread between polarisations would be 0.09 eV; the index at 589 nm would be 1.75; the Abbe number would be 30.9; a film's efficiency would be 0.0%."]}, "run_times": {"this_property": ["r²SCAN single point, 2 runs (7 atoms): 6 s (36 k-points) and 12 s (200 k-points) on 4 vCPUs (Intel Xeon).", "r²SCAN single point with band energies, 3 runs (7 atoms, 36 k-points): from 16 s (bands at 28 k-points) to 22 s (bands at 49 k-points) on 4 vCPUs (Intel Xeon), summing to 55 s.", "HSE06 single point with band energies (7 atoms, 32 k-points, bands at 4 k-points): 13 s on 16 vCPUs (Intel Xeon).", "r²SCAN+SOC single point with band energies (7 atoms, 36 k-points, with a search for the band edges over many further k-points): 11 s on 16 vCPUs (Intel Xeon).", "r²SCAN+SOC single point with independent-particle optics (7 atoms, 75 k-points, 9,375-point k-mesh for the optics, 148 bands): 8.9 min on 16 vCPUs (Intel Xeon).", "r²SCAN single point with independent-particle optics (7 atoms, 75 k-points, 9,375-point k-mesh for the optics, 74 bands): 1.7 min on 16 vCPUs (Intel Xeon).", "r²SCAN single point with independent-particle optics (7 atoms, 72 k-points, 74 bands, k·p interpolation between the k-points): 27 s on 4 vCPUs (Intel Xeon).", "Together these used 3.1 vCPU-hours."]}}